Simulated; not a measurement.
{"what": "The least recoil energy that knocks Mo off a surface, as in sputtering and in the ion step of plasma atomic layer etching", "surface": "bare Mo(110), then modified (added H: 4 in the cell, or 4.8 per nm²)", "kick": "It's given to the Mo atom, along the outward normal.", "series": "Other records change the material, its ending, the modifier, its coverage, the kicked atoms or the angle.", "method": "Born–Oppenheimer molecular dynamics in plane-wave PAW DFT, with r²SCAN in VASP, a cutoff of 400 eV and no dipole correction. It has a shifted 2×2 mesh, Gaussian smearing of 0.2 eV, whose free energy it follows, and the PAW files H and Mo.", "search": "The kicked atoms are given one common velocity, and the rest start still, at 0 K. Velocity Verlet moves them on VASP's forces, with no thermostat and a time step that keeps each move under about 0.1 Å. As bonds stretch, the electrons are solved again from spin-polarised starts, and a lower state is taken. A trial near the threshold then goes back to about where that state became the lower. The energy that it still gains is added to the outward motion of the kicked atoms and their ligands. A trial ends once the leading atom has turned back, or has come clear, with whatever it carries, by 2.5 Å more than the covalent radii's sum and at least 4 Å, or by 0.8 Å less once it's over the whole slab and pulled by under 0.2 eV/Å. One that does neither in 1.6 ps or 700 steps, or that nears the slab's next image, counts as not leaving. One that is clear counts as leaving if it has energy to spare. That is its kinetic energy along the normal, less the binding that remains and the numerical drift of the total energy, of which a hot molecule, or one with atoms that weren't kicked, is charged only its rise's share. The binding comes from the slab and the fragment calculated apart, each neutral and as it stands. Kicks are tried until one that takes it off and one that doesn't lie within 6%. That assumes that a stronger kick never does less, which can fail where the atom runs into others or can take them with it. Where that seemed likely, a weaker kick was tried too.", "limits": "This is one site and one direction, and counts only the first flight. What leaves is taken to be neutral, and the electrons stay in their lowest state that was found. Their total spin is free to change, which a real flight may be too quick for, and would then cost more. There are no vibrations, which would spread the threshold, and no spin–orbit coupling, which would lower it for a heavy open-shell atom. It isn't the ion energy at which sputtering begins, since an ion passes on only part of its energy, and that has to be turned outwards.", "check_against_measurements": "Three thresholds in r²SCAN were checked against electron-beam damage. A threshold's largest part is the energy to free an atom, which was checked by 24 elements' cohesive energies, without zero-point or spin–orbit terms. In r²SCAN those are a mean of 0.36 eV (6%) off, and the differences between elements 0.51 eV (25%), of which 94% have the right sign. The three thresholds meet the marks that were set beforehand, but those differences miss theirs, of 20%, so a comparison between elemental solids is rough. Mo's own cohesive energy is 5.70 eV, 16.5% under the measured one (Kittel, 2005). Its bonds to other elements weren't checked.", "slab": "Mo₆₀H₄, over 84 Å². The slab was cut from the bulk crystal, with 5 atomic layers. The lowest 2 are held at the bulk's places. The modified layer is the lowest, in r²SCAN+rVV10 in our DFT code, of those that learned potentials proposed after 7,482 trial structures. A plasma leaves a layer that is less ordered, and often thicker. Its lattice is r²SCAN+rVV10's, from our DFT code. Its free atoms were relaxed in r²SCAN in VASP, to a largest force of 0.04 eV/Å.", "threshold_in_r²SCAN": {"eV": 7.82, "between_eV": [7.699, 8.122], "found": "where the spare energy vanishes, by interpolation", "the_Mo_leaves_just_above_it_as": "Mo", "ratio_to_the_frozen_removal_energy": 1.04}, "the_kicked_atoms": {"about": "In r²SCAN, before the kick. Bonds are judged by distance, up to 1.25 times the covalent radii's sum, but none is counted between a compound's cations, and only one for an H on a non-metal. Bader's charges scatter by about 0.1 e between like atoms.", "kicked_mass_Da": 96.0, "depth_of_the_Mo_under_the_highest_atom_Å": 1.1, "bonds_to_the_rest_Å": {"Mo–Mo": [2.67, 2.69, 2.7, 2.73, 2.74, 2.8, 3.08, 3.1, 3.12, 3.16], "Mo–H": [2.01, 2.02]}, "in_the_way": "Going straight, a kicked Mo would pass 1.70 Å from H 60. They're 2.02 Å apart at rest, and their covalent radii sum to 1.85.", "Bader_charges_e": {"the_kicked_Mo": 0.21, "mean_of_the_atoms_that_hold_it": {"H": -0.44, "Mo": 0.08}}}, "frozen_removal_energy": {"about": "The energy to take the kicked atoms far away with every atom frozen, theirs and the slab's, as single points on the r²SCAN structure. The slab and the free atoms are each neutral, and each the lowest that a few starting spins led to. The other methods start from r²SCAN's electronic states, and only rVV10 has long-range dispersion. Nothing relaxes, so it's more than a desorption energy.", "eV": {"r²SCAN": 7.49, "r²SCAN+rVV10": 7.88, "PBEsol": 9.16, "RPBE": 7.21}, "the_methods": "agree that it costs energy", "spread_eV": 1.96, "spread_%_of_r²SCAN's": 26.1, "moments_in_r²SCAN_μB": {"free Mo": 6, "the slab that is left": 0.15}}, "trials_in_r²SCAN": [{"kick_eV": 7.699, "outcome": "Mo comes clear, but would fall back", "after_fs": 331, "steps_calculated": 151, "highest_rise_Å": 4.48, "kinetic_energy_along_the_normal_eV": 0.05, "binding_that_remains_eV": 0.15, "spare_eV": -0.12, "gained_by_changes_of_spin_state_eV": 0.02, "drift_of_the_total_energy_%_of_the_kick": 0.2}, {"kick_eV": 8.122, "outcome": "Mo leaves", "after_fs": 223, "steps_calculated": 102, "highest_rise_Å": 4.44, "kinetic_energy_along_the_normal_eV": 0.47, "binding_that_remains_eV": 0.08, "spare_eV": 0.3, "gained_by_changes_of_spin_state_eV": 0.03, "drift_of_the_total_energy_%_of_the_kick": 1.2}, {"kick_eV": 10.78, "outcome": "Mo leaves", "after_fs": 140, "steps_calculated": 65, "highest_rise_Å": 4.6, "kinetic_energy_along_the_normal_eV": 3.21, "binding_that_remains_eV": 0.15, "spare_eV": 3.04, "gained_by_changes_of_spin_state_eV": 0.02, "drift_of_the_total_energy_%_of_the_kick": 0.2}], "the_slowest_flight_that_left": {"about": "In r²SCAN, after the kick of 8.122 eV. The rise, the kinetic energy and the pull are along the normal, for the centre of mass of the kicked atoms with any ligands that hung on them, less any that have broken away. Their moment is that within the PAW spheres, which hold only part of it.", "columns": ["fs", "rise_Å", "kinetic_energy_eV", "the_cell's_potential_energy_eV", "pull_back_eV_per_Å", "moment_μB"], "rows": [[13.99, 0.55, 7.05, 0.96, 2.84, 0.0], [27.19, 1.03, 5.88, 2.17, 2.29, 2.28], [42.59, 1.53, 4.67, 3.28, 2.55, 3.01], [60.19, 2.03, 3.42, 4.49, 2.41, 3.7], [79.99, 2.5, 2.36, 5.61, 2.05, 4.11], [106.39, 3.01, 1.46, 6.53, 1.48, 4.31], [139.39, 3.51, 0.9, 7.0, 0.84, 4.45], [181.19, 4.01, 0.6, 7.19, 0.39, 4.53]], "hardest_pull_eV_per_Å": 2.85, "at_a_rise_of_Å": 0.71, "as_Mo_comes_clear": {"angle_from_the_normal_deg": 4, "kinetic_energy_of_its_sideways_motion_eV": 0.0, "kinetic_energy_of_the_slab_eV": 0.28, "largest_move_of_an_atom_of_the_slab_Å": 0.32}}, "least_energy_of_a_particle_that_could_give_the_kick": {"about": "By the kinematics of one elastic head-on collision, from the r²SCAN threshold. They hold only for one direct hit from behind the atom, as by an electron that has crossed a thin foil, and aren't thresholds for a plasma's ions.", "an_ion_eV": {"He": 50.8, "Ne": 13.6, "Ar": 9.42, "Kr": 7.85, "Xe": 8.01}, "an_electron_keV": 270.0}, "tests_of_the_method": {"The frozen removal energy in r²SCAN on a shifted 4×4 mesh": {"eV": 7.45, "difference_eV": -0.04, "difference_%": -0.5}}, "structure": {"about": "In Å, with atoms counted from 0.", "cell": [[10.428, 0.0, 0.0], [-3.792, 8.044, 0.0], [0.0, 0.0, 24.0]], "symbols": ["Mo", "Mo", "Mo", "Mo", "Mo", "Mo", "Mo", "Mo", "Mo", "Mo", "Mo", "Mo", "Mo", "Mo", "Mo", "Mo", "Mo", "Mo", "Mo", "Mo", "Mo", "Mo", "Mo", "Mo", "Mo", "Mo", "Mo", "Mo", "Mo", "Mo", "Mo", "Mo", "Mo", "Mo", "Mo", "Mo", "Mo", "Mo", "Mo", "Mo", "Mo", "Mo", "Mo", "Mo", "Mo", "Mo", "Mo", "Mo", "Mo", "Mo", "Mo", "Mo", "Mo", "Mo", "Mo", "Mo", "Mo", "Mo", "Mo", "Mo", "H", "H", "H", "H"], "positions": [[-0.474, 4.692, 2.0], [0.0, 7.373, 2.0], [1.422, 0.67, 2.0], [1.896, 3.352, 2.0], [2.37, 6.033, 2.0], [4.266, 2.011, 2.0], [4.74, 4.692, 2.0], [5.214, 7.373, 2.0], [6.636, 0.67, 2.0], [7.11, 3.352, 2.0], [-2.844, 6.033, 2.0], [-0.948, 2.011, 2.0], [0.948, 5.362, 4.223], [5.214, 0.0, 4.223], [2.844, 1.341, 4.223], [3.318, 4.022, 4.223], [3.792, 6.703, 4.223], [5.688, 2.681, 4.223], [6.162, 5.362, 4.223], [0.0, 0.0, 4.223], [8.058, 1.341, 4.223], [-1.896, 4.022, 4.223], [-1.422, 6.703, 4.223], [0.474, 2.681, 4.223], [2.369, 6.033, 6.452], [6.635, 0.669, 6.446], [4.267, 2.011, 6.449], [4.74, 4.693, 6.445], [3.8, 6.702, 8.684], [8.053, 1.334, 8.691], [5.691, 2.677, 8.67], [6.168, 5.36, 8.691], [5.226, 7.351, 10.817], [-0.935, 1.989, 10.791], [7.127, 3.332, 10.818], [-2.857, 6.068, 10.814], [7.109, 3.351, 6.448], [11.376, -2.01, 6.446], [9.008, -0.67, 6.448], [9.478, 2.013, 6.445], [8.528, 4.014, 8.683], [12.795, -1.341, 8.7], [10.43, -0.005, 8.669], [10.901, 2.678, 8.694], [9.993, 4.669, 10.855], [3.788, -0.669, 10.807], [11.854, 0.64, 10.839], [1.904, 3.338, 10.825], [8.059, 8.715, 6.45], [12.322, 3.352, 6.445], [9.956, 4.693, 6.452], [10.427, 7.373, 6.448], [9.478, 9.389, 8.682], [13.748, 4.02, 8.694], [11.381, 5.353, 8.679], [11.852, 8.043, 8.7], [10.928, 10.032, 10.838], [4.743, 4.667, 10.79], [12.797, 5.985, 10.853], [2.826, 8.751, 10.814], [4.458, -2.084, 11.954], [8.277, 4.591, 11.894], [2.58, 1.896, 11.93], [3.514, 7.261, 11.893]], "held_atoms": [0, 1, 2, 3, 4, 5, 6, 7, 8, 9, 10, 11, 12, 13, 14, 15, 16, 17, 18, 19, 20, 21, 22, 23], "kicked_atoms": [44], "direction_of_the_kick": [0, 0, 1], "moves_of_over_0.2_Å_by_the_end_of_the_trial_at_8.122_eV": {"Mo 44": [-0.07, 0.09, 4.44], "H 60": [0.22, 0.17, -0.07], "H 61": [-0.32, 0.03, 0.02]}}, "run_times": ["r²SCAN relaxation in VASP (64 atoms): 1,120 s on 32 vCPUs (Intel Xeon).", "single point in VASP (r²SCAN), 7 runs (63 to 64 atoms): 332 to 729 s each on 32 vCPUs (AMD EPYC, Intel Xeon).", "single points of a free atom or molecule in VASP, in several spin states (r²SCAN) (1 atoms): 260 s on 16 vCPUs (AMD EPYC).", "a leg of a r²SCAN trajectory in VASP, 7 runs (64 atoms): 3,462 to 5,120 s each on 32 vCPUs (AMD EPYC, Intel Xeon).", "single points in VASP (r²SCAN, r²SCAN+rVV10, PBEsol, RPBE), 2 runs (63 to 64 atoms): 289 to 348 s each on 32 vCPUs (AMD EPYC, Intel Xeon).", "single points of a free atom or molecule in VASP, in several spin states (r²SCAN, r²SCAN+rVV10, PBEsol, RPBE) (1 atoms): 277 s on 16 vCPUs (AMD EPYC).", "r²SCAN single point in VASP, with Bader's charges by critic2 (64 atoms): 318 s on 32 vCPUs (AMD EPYC)."]}